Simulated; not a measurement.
{"material": "amorphous Y₀.₇Hf₀.₃O₁.₆₅ on monolayer MoSe₂", "family": "amorphous insulators on monolayer channels", "design": {"channel": "MoSe2", "host": "Y", "guest": "Hf", "share": 0.3, "nitrogen": 0}, "what": "one cell of amorphous Y₀.₇Hf₀.₃O₁.₆₅", "formula": "Hf11Y26O61", "method": "Quenched from the melt with the learned potential PET-MAD, which also gave the vibrations, and relaxed with its cell in r²SCAN (our DFT code). The gap with vibrations is from one snapshot, so its difference from the gap at rest is noisy. A gap is at Γ. It passes over one filled level for every 20 anions, and up to as many empty ones that are spread over fewer than ten atoms. The optical permittivity is from r²SCAN in VASP.", "check_against_measurements": {"summary": "This method failed its check, against 20 barriers for holes by photoemission on MoS₂ and WS₂ of one or more layers. A change of insulator was 1.31 eV off (root mean square), where 0.5 was allowed and predicting no change gives 1.28. The values were 1.0 eV off, and the worst, one each of TiO₂ and ZnO, 2.5 eV. Three changes of channel on silica were 0.95 eV off, against 0.57. Six conduction edges by internal photoemission were from 0.4 eV too low to 1.4 eV too high. These figures are from before hydrogen was tethered to the anions in the melt. The channel's gap, which the barrier for electrons subtracts, is unchecked, as are the density, the permittivity and the bonds.", "properties": {}}, "caveats": ["By our own rule, a cell is partly crystallised if its cations' strongest Bragg peak is over half a perfect crystal's. Glassy ones have 0.15 to 0.4 of it, and some lie between.", "The hybrid's gaps of these glasses can miss those of real films by about 2 eV either way. Silica's is 9.9 eV against a measured 8.9 (Afanas'ev and Stesmans, 2000)."], "quench_ps": 13.8, "partly_crystallised": false, "density_g_cm3": 6.358, "optical_permittivity_zz": 3.93, "gap_ev": {"r2scan": 4.274, "hse06": 5.273, "dielectric_dependent_pbe0": 6.055, "dielectric_dependent_pbe0_with_vibrations": 5.955}, "cations": {"Hf": {"anions_around": 6.0, "median_bond_angstrom": 2.096}, "Y": {"anions_around": 6.654, "median_bond_angstrom": 2.305}}, "largest_force_left_ev_angstrom": 0.046, "structure_from_learned_potential": {"lattice_angstrom": [[11.112, 0.0, 0.0], [0.0, 11.112, 0.0], [0.0, 0.0, 11.112]], "sites_fractional": [["O", 0.2209, 0.0201, 0.1476], ["Hf", 0.2248, 0.2126, 0.5349], ["Y", 0.3677, 0.1422, 0.8025], ["Y", 0.7465, 0.7058, 0.7796], ["O", 0.6822, 0.1657, 0.8169], ["O", 0.8952, 0.3935, 0.4633], ["Y", 0.1451, 0.1435, 0.0058], ["Hf", 0.8567, 0.1258, 0.7638], ["Hf", 0.6208, 0.9715, 0.8308], ["Y", 0.5587, 0.8045, 0.52], ["O", 0.8649, 0.3066, 0.7252], ["O", 0.2379, 0.279, 0.1264], ["Y", 0.8668, 0.2091, 0.0745], ["Y", 0.6351, 0.3679, 0.8614], ["O", 0.5776, 0.7997, 0.8919], ["O", 0.215, 0.6044, 0.3778], ["O", 0.8919, 0.8032, 0.2195], ["O", 0.5119, 0.0361, 0.9753], ["Y", 0.6245, 0.6871, 0.0626], ["O", 0.1397, 0.884, 0.3524], ["Y", 0.5993, 0.1904, 0.605], ["Hf", 0.0356, 0.6757, 0.7068], ["O", 0.8077, 0.6999, 0.9716], ["O", 0.6526, 0.0545, 0.3292], ["O", 0.7519, 0.0159, 0.1075], ["Y", 0.821, 0.6287, 0.3758], ["O", 0.6995, 0.5709, 0.5276], ["O", 0.39, 0.8776, 0.4611], ["O", 0.8035, 0.967, 0.8592], ["Y", 0.8512, 0.919, 0.5584], ["O", 0.1531, 0.8097, 0.6276], ["O", 0.9683, 0.2289, 0.2483], ["Y", 0.0822, 0.4803, 0.4815], ["O", 0.3283, 0.7937, 0.2028], ["O", 0.4326, 0.7744, 0.6766], ["O", 0.3835, 0.2769, 0.5883], ["Y", 0.6159, 0.4034, 0.1976], ["O", 0.6031, 0.5722, 0.8454], ["O", 0.4689, 0.6461, 0.4287], ["O", 0.9726, 0.1798, 0.8926], ["Y", 0.8028, 0.199, 0.381], ["Y", 0.3743, 0.6022, 0.2571], ["O", 0.2408, 0.1048, 0.3861], ["O", 0.7773, 0.1086, 0.5865], ["O", 0.886, 0.5463, 0.7169], ["Hf", 0.1842, 0.6573, 0.969], ["O", 0.8897, 0.0115, 0.3769], ["O", 0.8983, 0.7833, 0.6878], ["Hf", 0.3105, 0.937, 0.3191], ["O", 0.6331, 0.3751, 0.6663], ["O", 0.6101, 0.8279, 0.1887], ["Y", 0.9214, 0.8685, 0.0144], ["O", 0.7171, 0.2349, 0.2003], ["O", 0.4201, 0.5477, 0.6551], ["O", 0.2358, 0.0812, 0.6595], ["O", 0.4924, 0.5362, 0.0968], ["O", 0.649, 0.3087, 0.4453], ["O", 0.4944, 0.2621, 0.1186], ["Y", 0.8831, 0.5411, 0.0717], ["O", 0.3182, 0.543, 0.8774], ["O", 0.5066, 0.0482, 0.709], ["O", 0.996, 0.3737, 0.0367], ["O", 0.1269, 0.3311, 0.6305], ["O", 0.4479, 0.414, 0.3183], ["Y", 0.3549, 0.3991, 0.0143], ["Y", 0.0233, 0.368, 0.8289], ["Y", 0.2981, 0.7002, 0.5433], ["Y", 0.0546, 0.044, 0.2731], ["O", 0.1919, 0.3342, 0.3863], ["Hf", 0.75, 0.9099, 0.2687], ["Y", 0.083, 0.7174, 0.2722], ["O", 0.0808, 0.8033, 0.851], ["Hf", 0.7979, 0.4336, 0.6054], ["O", 0.4354, 0.0473, 0.2286], ["Hf", 0.592, 0.1001, 0.1522], ["O", 0.2421, 0.0134, 0.891], ["Hf", 0.4477, 0.6664, 0.8132], ["O", 0.9775, 0.5414, 0.2525], ["O", 0.1714, 0.5667, 0.6364], ["Y", 0.5239, 0.4673, 0.5042], ["O", 0.6752, 0.8672, 0.672], ["O", 0.7294, 0.5702, 0.2015], ["O", 0.9918, 0.0409, 0.0845], ["O", 0.3315, 0.7609, 0.9326], ["O", 0.9814, 0.6536, 0.4848], ["O", 0.447, 0.3203, 0.8524], ["Y", 0.2936, 0.4219, 0.7239], ["O", 0.0683, 0.5652, 0.8642], ["O", 0.064, 0.7333, 0.0769], ["O", 0.2121, 0.2913, 0.8719], ["Y", 0.3556, 0.2364, 0.2719], ["Y", 0.359, 0.9215, 0.0434], ["Hf", 0.1388, 0.9442, 0.7395], ["O", 0.7506, 0.3946, 0.0187], ["O", 0.9886, 0.0203, 0.6833], ["O", 0.2248, 0.5404, 0.1114], ["O", 0.7384, 0.8098, 0.4261], ["Y", 0.0942, 0.3868, 0.2093]]}, "structure_after_r2scan": {"lattice_angstrom": [[11.355, 0.076, -0.216], [0.076, 10.987, 0.002], [-0.216, 0.002, 10.996]], "sites_fractional": [["O", 0.2284, 0.0079, 0.1385], ["Hf", 0.2223, 0.2141, 0.5292], ["Y", 0.3654, 0.1441, 0.7923], ["Y", 0.7477, 0.6803, 0.7612], ["O", 0.6867, 0.1704, 0.8165], ["O", 0.8859, 0.4215, 0.4564], ["Y", 0.148, 0.135, 0.004], ["Hf", 0.8561, 0.1163, 0.7681], ["Hf", 0.6203, 0.968, 0.838], ["Y", 0.5566, 0.8092, 0.5231], ["O", 0.8746, 0.2892, 0.7027], ["O", 0.241, 0.2712, 0.1259], ["Y", 0.8647, 0.2096, 0.0768], ["Y", 0.6215, 0.3732, 0.8736], ["O", 0.5426, 0.8142, 0.9102], ["O", 0.2154, 0.6084, 0.3707], ["O", 0.8902, 0.8055, 0.2109], ["O", 0.5189, 0.0493, 0.9777], ["Y", 0.6238, 0.6867, 0.0575], ["O", 0.1514, 0.8794, 0.3443], ["Y", 0.6064, 0.1898, 0.6185], ["Hf", 0.0395, 0.6758, 0.7035], ["O", 0.7998, 0.6968, 0.9636], ["O", 0.66, 0.057, 0.3328], ["O", 0.7558, 0.0308, 0.1114], ["Y", 0.8172, 0.621, 0.3887], ["O", 0.6992, 0.5831, 0.5547], ["O", 0.3912, 0.8818, 0.4565], ["O", 0.801, 0.9649, 0.8661], ["Y", 0.8563, 0.9117, 0.5541], ["O", 0.1515, 0.81, 0.6316], ["O", 0.972, 0.2293, 0.2489], ["Y", 0.0782, 0.4827, 0.4709], ["O", 0.3516, 0.793, 0.1946], ["O", 0.4276, 0.7779, 0.6736], ["O", 0.3771, 0.2716, 0.5943], ["Y", 0.6174, 0.4105, 0.2047], ["O", 0.5944, 0.5822, 0.855], ["O", 0.4701, 0.6488, 0.4332], ["O", 0.9704, 0.1798, 0.896], ["Y", 0.8037, 0.1943, 0.3832], ["Y", 0.3739, 0.6019, 0.2573], ["O", 0.2413, 0.1067, 0.3777], ["O", 0.7703, 0.0902, 0.5901], ["O", 0.8963, 0.5314, 0.7169], ["Hf", 0.1834, 0.652, 0.9697], ["O", 0.898, 0.0091, 0.3782], ["O", 0.8937, 0.7718, 0.6855], ["Hf", 0.3146, 0.9379, 0.3058], ["O", 0.6345, 0.381, 0.6809], ["O", 0.6129, 0.8456, 0.1715], ["Y", 0.9229, 0.8593, 0.007], ["O", 0.7187, 0.2421, 0.207], ["O", 0.4119, 0.5484, 0.6576], ["O", 0.2257, 0.0794, 0.6532], ["O", 0.4936, 0.5378, 0.0999], ["O", 0.67, 0.3182, 0.4672], ["O", 0.4962, 0.2699, 0.1228], ["Y", 0.8812, 0.5464, 0.0799], ["O", 0.322, 0.5435, 0.882], ["O", 0.5099, 0.047, 0.7113], ["O", 0.9914, 0.3825, 0.0305], ["O", 0.123, 0.333, 0.6204], ["O", 0.4566, 0.4136, 0.3291], ["Y", 0.3543, 0.3929, 0.0147], ["Y", 0.0201, 0.3648, 0.8226], ["Y", 0.2944, 0.7095, 0.5362], ["Y", 0.0572, 0.0418, 0.2724], ["O", 0.1958, 0.3402, 0.3819], ["Hf", 0.752, 0.9108, 0.2632], ["Y", 0.0678, 0.7168, 0.2798], ["O", 0.0746, 0.8032, 0.8545], ["Hf", 0.7942, 0.4223, 0.6042], ["O", 0.4402, 0.0556, 0.2328], ["Hf", 0.5917, 0.106, 0.1538], ["O", 0.251, 0.0145, 0.8866], ["Hf", 0.4387, 0.6733, 0.8155], ["O", 0.9806, 0.5322, 0.2613], ["O", 0.1699, 0.5725, 0.6227], ["Y", 0.5231, 0.4743, 0.5181], ["O", 0.6672, 0.8506, 0.6894], ["O", 0.7295, 0.5779, 0.2088], ["O", 0.9958, 0.0342, 0.0827], ["O", 0.3132, 0.7648, 0.9231], ["O", 0.985, 0.6724, 0.4725], ["O", 0.4414, 0.3185, 0.8516], ["Y", 0.282, 0.4292, 0.724], ["O", 0.0897, 0.5571, 0.8476], ["O", 0.0477, 0.7006, 0.0744], ["O", 0.2097, 0.29, 0.8694], ["Y", 0.3604, 0.2402, 0.2779], ["Y", 0.3782, 0.9154, 0.0334], ["Hf", 0.1403, 0.9445, 0.7437], ["O", 0.7466, 0.3992, 0.0251], ["O", 0.9857, 0.0122, 0.6903], ["O", 0.2317, 0.5314, 0.1106], ["O", 0.7349, 0.8101, 0.4235], ["Y", 0.1008, 0.3876, 0.1995]]}, "run_times": ["r²SCAN and HSE06 on the channel in our DFT code, 2 runs (3 to 12 atoms): 10 to 58 s each on 16 vCPUs (AMD EPYC).", "melt, quench and vibrations of the glass with PET-MAD, 6 runs (98 atoms): 1,055 to 2,148 s each on 4 vCPUs (AMD EPYC, Intel Xeon).", "r²SCAN relaxation of the glass in our DFT code, 6 runs (98 atoms): 150 to 453 s each on 16 vCPUs (AMD EPYC, Intel Xeon).", "levels of the glass in our DFT code, once with HSE06 and twice with dielectric-dependent PBE0, 6 runs (98 atoms): 297 to 705 s each on 16 vCPUs (AMD EPYC, Intel Xeon).", "melt and quench of the film with PET-MAD, 16 runs (126 atoms): 687 to 2,467 s each on 4 vCPUs (AMD EPYC, Intel Xeon).", "relaxation of the sheet on the film with PET-MAD and D3, 16 runs (162 atoms): 299 to 613 s each on 4 vCPUs (AMD EPYC, Intel Xeon).", "r²SCAN+rVV10 relaxation of the stack in our DFT code, 16 runs (162 atoms): 86 to 252 s each on 16 vCPUs (AMD EPYC, Intel Xeon)."]}